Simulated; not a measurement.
{"formula": "Sr2BiCrO6", "space_group": "C2/m", "property": "effective masses", "method": {"name": "r²SCAN+U without spin–orbit coupling or phonons, as the bare bands' conductivity masses, averaged over each edge's carriers at 300 K", "program": "The DFT code and BoltzTraP2 26.3.1", "known_error": "We have no test on magnets, whose masses depend strongly on the functional and the U."}, "notes": ["A carrier's mass is the harmonic mean over directions.", "The distance to the next band is the least at one k-point, among the states within 0.1 eV of the edge.", "A density-of-states mass is that of one band with both spins which would hold as many carriers.", "Spin–orbit coupling on its heavy atoms can change the masses markedly.", "The moments are held in their order, which a real crystal may have lost at 300 K. Another order, even of nearly the same energy, can halve or double a heavy mass.", "These masses can depend strongly on the U, and with the same U two codes differed by a quarter in one of our tests. Real carriers in such a crystal may hop as small polarons, which are left out.", "Coordinates of k are in the reciprocal axes of the conventional cell.", "The remaining notes are on the crystal's structure and ground state.", "In our tests on oxides, the gap in r²SCAN with a U missed measured ones by 0.5 eV on average, and was about as often too wide as too narrow.", "r²SCAN+U can choose the wrong magnetic order, or give one to a crystal that really has none."], "caution": "Some of these results are doubtful; see the notes after them.", "structure": {"cell": {"a": 9.822, "b": 5.672, "c": 5.75, "beta": 125.5}, "sites": [["Sr", "4i", 0.2484, 0, 0.741], ["Bi", "2a", 0, 0, 0], ["Cr", "2d", 0, 0.5, 0.5], ["O", "4i", 0.2561, 0, 0.1807], ["O", "8j", 0.0419, 0.2553, 0.298]], "relaxed_in": "r²SCAN+U (U = 1 eV on Cr)", "starting_structure": "a calculated one from the Alexandria database"}, "values": {"electron_mass_mₑ": 0.7, "electron_masses_by_direction_mₑ": {"along b": 0.66, "at 4° from c": 0.68, "at 4° from the normal to the bc plane": 0.77}, "electron_density_of_states_mass_mₑ": 0.5, "effective_density_of_conduction_states_at_300_K_per_cm3": 9e+18, "conduction_bottom_at": "zone-boundary point k = (1, 0, 0)", "distance_to_the_next_conduction_band_of_its_spin_eV": 2.95, "distance_to_the_conduction_bottom_of_the_other_spin_eV": 0.05, "hole_mass_mₑ": 2.5, "hole_masses_by_direction_mₑ": {"along b": 2.2, "at 26° from [101]": 2.2, "at 8° from [10−1]": 3.5}, "hole_density_of_states_mass_mₑ": 1.7, "effective_density_of_valence_states_at_300_K_per_cm3": 5.4e+19, "valence_top_at": "zone-boundary point k = (1, 0, 0)", "distance_to_the_next_valence_band_of_its_spin_eV": 0.26, "distance_to_the_valence_top_of_the_other_spin_eV": 1.0}, "ground_state": {"method": "r²SCAN+U", "program": "dft", "energy_above_hull_meV_per_atom": 83, "magnetic_order": "ferromagnetic"}, "notes_on_the_results": {"notes": ["The gap of these bands, 0.84 eV, is well under HSE06's, 1.94, but HSE06 can overstate the gaps of such compounds, so either may be the nearer."]}, "run_times": {"this_property": ["r²SCAN+U single point with band energies, 5 runs (10 atoms, 384 k-points, spin-polarised): from 18 s (bands at 113 k-points) to 30 s (bands at 320 k-points) on 16 vCPUs (AMD EPYC), summing to 1.9 min.", "BoltzTraP2, band interpolation and Boltzmann transport (10 atoms, 5 bands, 634 irreducible k-points): 10 s on 4 vCPUs (AMD EPYC).", "Together these used 31 vCPU-minutes."]}}